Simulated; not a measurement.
{"formula": "MoRu4Ga3", "space_group": "I4/mmm", "property": "optical response and colour of a metal", "method": {"name": "r²SCAN", "program": "dft", "known_error": "In our tests on 21 metals, its reflectance near 633 nm missed the measured one by 4 percentage points in the median, but by 19 to 28 in copper, TiN and AuAl₂, and in an earlier test by 38 in VN."}, "notes": ["The spectrum is that of independent particles, without local fields or spin–orbit coupling. The free electrons' damping isn't calculated, but taken as 0.1 eV. The transitions between bands are smeared by 0.1 eV, and their lifetimes, which would smooth peaks and dips, are left out.", "A reflectance is a flat surface's at normal incidence, and the colour is that of its mirror reflection in daylight. They and ε are means over polarisations. The film is free-standing and has that mean ε, and the sunlight is AM1.5G. The sphere is far smaller than the wavelength, and a value for a range is a mean over photon energy.", "The lowest plasmon is taken as the first energy at which ε₁ rises through zero with an ε₂ under 2, or under 5 if that zero is sharp. The strongest peak of energy loss can lie far higher. Over 8 eV ε₁ often grazes zero, so the plasmon can be many eV wide, and another zero could have counted. Its energy hasn't been tested against measurement."], "values": {"unscreened_plasma_energy_of_free_electrons_eV": 3.79, "least_unscreened_plasma_energy_over_polarisations_eV": 3.11, "polarisation_of_plasmon_and_onset": "across c", "lowest_plasmon_eV": 21.89, "interband_onset_eV": null, "reflectance_percent": {"450 nm": 59, "550 nm": 56, "633 nm": 53, "650 nm": 54}, "permittivity_at_633_nm": {"ε1": 16, "ε2": 27}, "interband_ε2": {"0.5 eV": 9.2, "0.75 eV": 7.8, "1 eV": 18, "1.25 eV": 29, "1.5 eV": 27, "2 eV": 26, "3 eV": 28, "5 eV": 11}, "colour_CIELAB": {"L*": 79, "a*": -2, "b*": -2, "C*": 3}, "sunlight_absorbed_by_an_opaque_piece_percent": 45, "daylight_through_a_10_nm_film_percent": 14, "width_of_hyperbolic_range_eV": 0.02, "absorption_of_a_small_sphere_in_water_um2_per_um3": {"400 to 700 nm": 7.3, "700 to 1350 nm": 2.8}, "mean_interband_ε2_from_800_to_2500_nm": 19}, "structure": {"cell": {"a": 4.278, "c": 12.048}, "sites": [["Mo", "2a", 0, 0, 0], ["Ru", "8g", 0, 0.5, 0.1263], ["Ga", "2b", 0, 0, 0.5], ["Ga", "4e", 0, 0, 0.2507]], "relaxed_in": "r²SCAN", "starting_structure": "a calculated one from the Alexandria database"}, "ground_state": {"method": "r²SCAN", "program": "dft", "energy_above_hull_meV_per_atom": 0, "magnetic_order": "none"}, "notes_on_the_results": {"notes": ["The free electrons' plasma energy is 3.79 eV (4.1 across c and 3.1 along c). The plasmon is given for light polarised across c, where the crystal conducts best. That polarisation's ε₁ first rises through zero at 0.70 eV, but with an ε₂ of 12 that is too damped to count as a plasmon. The lowest zero that is sharp, or has little loss, is the plasmon at 21.89 eV.", "Up to 8 eV, the mean ε₂ of the transitions between bands has local peaks of 30 at 1.4 eV and 33 at 2.4 eV. For light polarised across c, the ε₂ of the transitions between bands is already over 1 at 0.3 eV, the lowest energy that is looked at, so no onset is given. A clear window, in which it stays under 1 just above the plasmon, is looked for only where the plasmon lies under 5 eV.", "At 633 nm, depending on the polarisation, it reflects 56% across c and 49% along c, a contrast of 6 points by the unrounded values.", "Between 0.5 and 5 eV, a small sphere of it in water absorbs with its most prominent peak at 0.69 eV, where its cross-section for each volume is 4.1 μm² per μm³ and ε is −1.6 + 12i for the polarisation that absorbs most. By 5 eV that cross-section has risen further, to 51. The sphere's plasmon needs ε₁ near −3.5 and a small ε₂.", "From 6.28 eV to 6.58 eV, ε₁ is negative for one polarisation and positive for another, and that is the widest of several such stretches. But to count as hyperbolic it has to be larger in size than ε₂ in both, and no such range is 0.05 eV wide. Within that stretch it comes nearest at 6.40 eV, where ε is −1.3 + 7.1i across c and 0.38 + 7.4i along c."]}, "run_times": {"this_property": ["r²SCAN single point with independent-particle optics (8 atoms, 576 k-points, 60 empty bands): 6.5 min on 4 vCPUs (AMD EPYC)."]}}